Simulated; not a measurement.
{"series": "Reduction of W(VI) with 1 × L, at a net charge of 0, to W(V), with no proton", "what_changes": "the ligand L", "about": "These values are gathered from the members' own records, and the series may have further members that aren't given here. A pair of members is compared in the methods that have both. The methods disagree on it if two put it in opposite orders, each by more than any stated margin, and it's otherwise too close to tell if one is within that margin. Signs are counted likewise. A percentage is null where the mean size is within the margin. Agreement between methods doesn't show that they're right.", "quantities": [{"quantity": "standard potential against the hydrogen electrode, in V, with 12 outer waters", "methods_and_checks": ["Single points in def2-TZVPD and SMD water, with any CCSD(T) in a local approximation (DLPNO) and near its basis limit, on B3LYP-D4's structures and vibrations of the lowest forms that a learned potential proposed, at 25 °C. Any CCSD(T) has ωB97M-V's outer waters. All methods share their arrangements, which scatter by about 6 kJ/mol a solute, so small differences between members may be chance. Against 76 potentials that were measured, or follow from measured constants, ωB97M-V's values with 12 outer waters were 0.20 V off on average (34% of their mean size), with a mean error of +0.12. The other methods' average misses were: PBE0-D3(BJ) 0.19, r²SCAN-D4 0.31, CCSD(T) 0.08 (on 12). Between like-charged cases that differ only in the ion or the ligand, the 104 changes were off by 35% of their measured mean size, and 96% of the 83 of 0.2 V or more had the right sign. Within one oxidation state, the 46 changes were off by 14% of their measured mean size, and 100% of the 35 of 0.2 V or more had the right sign. The check of ωB97M-V, whose marks were 0.3 V, 50% and 85%, was passed."], "members": [{"member": "chloride", "note": "[WO₂Cl(OH)(H₂O)₂] + e⁻ ⇌ [WOCl(OH)₃(H₂O)]⁻.", "ωB97M-V": -0.39, "PBE0-D3(BJ)": -0.49, "r²SCAN-D4": -0.75}, {"member": "fluoride", "note": "[WO₂F(OH)(H₂O)₂] + e⁻ ⇌ [WOF(OH)₃]⁻ + H₂O.", "ωB97M-V": -0.62, "PBE0-D3(BJ)": -0.57, "r²SCAN-D4": -0.91}], "agreement": {"margin": 0.05, "all methods": {"on_each_member's_sign": {"agree": 2, "disagree": 0}, "on_each_pair's_order": {"agree": 1, "disagree": 0}}, "PBE0-D3(BJ) against ωB97M-V": {"on_each_member's_sign": {"agree": 2, "disagree": 0}, "on_each_pair's_order": {"agree": 1, "disagree": 0}, "mean_difference": -0.025, "mean_absolute_difference_as_percent_of_the_mean_size": 14.9, "mean_absolute_difference_in_changes_between_members_as_percent_of_their_mean_size": 65.2}, "r²SCAN-D4 against ωB97M-V": {"on_each_member's_sign": {"agree": 2, "disagree": 0}, "on_each_pair's_order": {"agree": 1, "disagree": 0}, "mean_difference": -0.325, "mean_absolute_difference_as_percent_of_the_mean_size": 64.4, "mean_absolute_difference_in_changes_between_members_as_percent_of_their_mean_size": 30.4}}}, {"quantity": "standard potential against the hydrogen electrode, in V, with no outer waters", "methods_and_checks": ["Single points in def2-TZVPD and SMD water, with any CCSD(T) in a local approximation (DLPNO) and near its basis limit, on B3LYP-D4's structures and vibrations of the lowest forms that a learned potential proposed, at 25 °C. Each species' form was chosen by ωB97M-V, allowing for outer waters, and so needn't be its lowest without them, or in another method. Against 76 potentials that were measured, or follow from measured constants, ωB97M-V's values with no outer waters were 0.47 V off on average (83% of their mean size), with a mean error of +0.43. The other methods' average misses were: PBE0-D3(BJ) 0.36, r²SCAN-D4 0.27, LC-ωPBE-D3(BJ) 0.44, CCSD(T) 0.29 (on 12). Between like-charged cases that differ only in the ion or the ligand, the 104 changes were off by 29% of their measured mean size, and 99% of the 83 of 0.2 V or more had the right sign. Within one oxidation state, the 46 changes were off by 18% of their measured mean size, and 100% of the 35 of 0.2 V or more had the right sign. The check of ωB97M-V, whose marks were 0.3 V, 50% and 85%, was missed."], "members": [{"member": "chloride", "note": "[WO₂Cl(OH)(H₂O)₂] + e⁻ ⇌ [WOCl(OH)₃(H₂O)]⁻.", "ωB97M-V": -0.25, "PBE0-D3(BJ)": -0.5, "r²SCAN-D4": -0.71, "LC-ωPBE-D3(BJ)": -0.33}, {"member": "fluoride", "note": "[WO₂F(OH)(H₂O)₂] + e⁻ ⇌ [WOF(OH)₃]⁻ + H₂O.", "ωB97M-V": -0.42, "PBE0-D3(BJ)": -0.61, "r²SCAN-D4": -0.9, "LC-ωPBE-D3(BJ)": -0.47}], "agreement": {"margin": 0.05, "all methods": {"on_each_member's_sign": {"agree": 2, "disagree": 0}, "on_each_pair's_order": {"agree": 1, "disagree": 0}}, "PBE0-D3(BJ) against ωB97M-V": {"on_each_member's_sign": {"agree": 2, "disagree": 0}, "on_each_pair's_order": {"agree": 1, "disagree": 0}, "mean_difference": -0.22, "mean_absolute_difference_as_percent_of_the_mean_size": 65.7, "mean_absolute_difference_in_changes_between_members_as_percent_of_their_mean_size": 35.3}, "r²SCAN-D4 against ωB97M-V": {"on_each_member's_sign": {"agree": 2, "disagree": 0}, "on_each_pair's_order": {"agree": 1, "disagree": 0}, "mean_difference": -0.47, "mean_absolute_difference_as_percent_of_the_mean_size": 140.3, "mean_absolute_difference_in_changes_between_members_as_percent_of_their_mean_size": 11.8}, "LC-ωPBE-D3(BJ) against ωB97M-V": {"on_each_member's_sign": {"agree": 2, "disagree": 0}, "on_each_pair's_order": {"agree": 1, "disagree": 0}, "mean_difference": -0.065, "mean_absolute_difference_as_percent_of_the_mean_size": 19.4, "mean_absolute_difference_in_changes_between_members_as_percent_of_their_mean_size": 17.6}}}]}